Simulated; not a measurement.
{"formula": "ScOBr", "space_group": "Pmmn", "property": "band gap", "method": {"name": "HSE06, without phonons or spin–orbit coupling, but for the values that name the coupling", "program": "dft", "known_error": "In our tests on crystals other than halides to which it gave 4 to 6 eV, HSE06 missed 14 measured band gaps by 0.4 eV on average, nearly always too narrow, and 28 edges of absorption by as much, either way."}, "notes": ["HSE06's band edges were sought on its k-mesh, at points where the ground state's bands lie at or near their edges, and where its own levels pointed to a narrower gap. So a place that symmetry doesn't fix is usually taken from those bands, and is only rough.", "Coordinates of k are in the reciprocal axes of the conventional cell."], "caution": "The crystal's structure or ground state is in some doubt; see the notes after the results.", "values": {"band_gap_eV": 4.81, "gap_type": "indirect", "valence_top_at": "near k = (0.41, 0, 0)", "conduction_bottom_at": "Γ", "least_direct_gap_eV": 4.9, "least_direct_gap_at": "Γ", "band_gap_with_spin_orbit_eV": 4.79}, "structure": {"origin_choice": 2, "cell": {"a": 3.547, "b": 3.936, "c": 8.656}, "sites": [["Sc", "2a", 0.25, 0.25, 0.1066], ["O", "2b", 0.25, 0.75, 0.0319], ["Br", "2b", 0.25, 0.75, 0.6654]], "relaxed_in": "r²SCAN+rVV10", "starting_structure": "a calculated one from the Alexandria database"}, "ground_state": {"method": "r²SCAN+rVV10", "program": "dft", "energy_above_hull_meV_per_atom": 0, "band_gap_eV": 3.76, "magnetic_order": "none"}, "notes_on_the_results": {"notes": ["The gap with spin–orbit coupling is HSE06's, less the 0.02 eV that the coupling takes from the gap in r²SCAN on this structure.", "The remaining notes are on the crystal's structure and ground state.", "The crystal's relaxation began in space group P-1 with 12 atoms in the primitive cell, and ended within 0.03 Å of the higher symmetry of space group Pmmn.", "Learned potentials relaxed some other structures of this formula and put them higher, and DFT didn't calculate them, so one may still be lower."]}, "run_times": {"this_property": ["HSE06 single point with band energies (6 atoms, 64 k-points, bands at 1 k-point): 8 s on 16 vCPUs (Intel Xeon).", "r²SCAN single point, 2 runs (6 atoms): 6 s (80 k-points) and 13 s (336 k-points) on 4 vCPUs (Intel Xeon).", "r²SCAN single point with band energies, 2 runs (6 atoms, 80 k-points): 8 s (bands at 11 k-points) and 9 s (bands at 121 k-points) on 4 vCPUs (Intel Xeon).", "r²SCAN+SOC single point with band energies (6 atoms, 80 k-points, with a search for the band edges over many further k-points): 7 s on 16 vCPUs (Intel Xeon).", "Together these used 6.4 vCPU-minutes.", "Of these, the runs added for a study of the band edges with spin–orbit coupling (methods run: r²SCAN, r²SCAN+SOC) used 4.3 vCPU-minutes.", "A calculation may also rest on runs that weren't added for it."]}}